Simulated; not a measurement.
{"formula": "MgPt3", "space_group": "Cmmm", "property": "Bader charges", "method": {"name": "r²SCAN, with Bader's analysis of the density", "program": "our DFT code", "known_error": "In our tests on over 100 crystals, our DFT code's and VASP's mean charges of an element differed by 0.01 e in the median, and by about 0.3 e at most, in perchlorates, where our DFT code's match a calculation with all the electrons."}, "notes": ["Sites are numbered by element in the order of the structure's list, and are given only where an element's atoms differ by 0.05 e or more.", "A Bader charge is not an oxidation state: in a salt it's usually smaller, and in an alloy it also counts how the atoms share the space.", "Our own script averages the atoms' charges, and gives any maximum of the density on a bond between two like atoms of a non-metal or metalloid to those atoms.", "Electrons between the atoms, as in an electride, count as an atom's unless the density has a maximum there.", "The values leave out spin–orbit coupling."], "values": {"mean_charges_e": {"Mg": 1.64, "Pt": -0.55}, "charges_of_unlike_sites_e": {"Pt1": -0.27, "Pt2": -0.68}, "mean_basin_volumes_Å3": {"Mg": 5.1, "Pt": 18.6}}, "structure": {"cell": {"a": 5.622, "b": 7.609, "c": 2.853}, "sites": [["Mg", "2a", 0, 0, 0], ["Pt", "2b", 0.5, 0, 0], ["Pt", "4f", 0.25, 0.25, 0.5]], "relaxed_in": "r²SCAN", "starting_structure": "a calculated one from the Alexandria database"}, "ground_state": {"method": "r²SCAN", "program": "our DFT code", "energy_above_hull_meV_per_atom": 54, "magnetic_order": "none"}, "notes_on_the_results": {"notes": ["The remaining notes are on the crystal's structure and ground state.", "The crystal lies 54 meV per atom above another structure of this formula, one from the Materials Project in space group Pm-3m."]}, "run_times": {"this_property": ["Our DFT code, r²SCAN single point with Bader charges (4 atoms, 3,456 k-points): 38 s on 4 vCPUs (Intel Xeon)."]}}